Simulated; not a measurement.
{"material": "amorphous InGaZnO₄", "defect": "Ce in place of In", "method": "These results are calculated by density functional theory, in the hybrid HSE06 unless a key names another functional. The film is modelled by 6 periodic cells, with no surface, which were chosen from 8 for a low energy and a wide gap. First the learned potential PET-MAD-S 1.6 quenched them from the melt at about 60 K/ps, with springs to keep hot anions from pairing. r²SCAN then aged each by keeping whichever of over 100 local disturbances lowered it, and r²SCAN+rVV10 relaxed it to zero stress. Plain r²SCAN then relaxed its atoms once more. Each site is a random In atom of a cell. The film only relaxes about the defect, and isn't melted or annealed with it, so an impurity that was there during growth may be bonded otherwise. Our plane-wave PAW DFT code relaxed each charge at fixed volume and spin, first in r²SCAN (500 eV) from distorted starts and from the neighbouring charges' structures, and then in HSE06 (450 eV) from the best of those, at the k-point (¼, ¼, ¼), with Γ too for the band edges. Spin–orbit coupling and zero-point motion are left out. Charged cells have Kumagai and Oba's correction, and vertical levels that of Gake et al., both in our own code, with the film's dielectric constants from perturbation theory in r²SCAN, at Γ in one to three of its cells.", "known_error": "In our tests, mostly on vacancies, H and main-group guests in oxides and nitrides, a site's thermodynamic level in HSE06 moved by 0.05 eV in VASP at the same structures (root mean square), by 0.2 in a cell four times as large, and by 0.2 with 60% more starts, which moved a mean of six sites by 0.1. Most hardly moved, and a few by 1 eV or more. Those starts moved HSE06's vertical levels by 0.4 eV, and formation energies in both HSE06 and r²SCAN by 0.2, apart from two sites in Si₃N₄. Where we compared them, HSE06's gaps of such cells lay from about 1.5 eV under measured ones (SiO₂ and AlN) to about 1 over (Nb₂O₅), so whether a level near an edge is in a real film's gap isn't settled.", "check_against_measurements": "In HSE06, eleven vertical levels in amorphous oxides were 0.9 eV from measured absorption, photoemission and detrapping energies (root mean square), which misses our bar of 0.6, though an absorption also has the attraction that these leave out. The error in a change was 1.2 eV, against 2.1 for predicting none. HSE06's thermodynamic levels in two silicate glasses failed against redox potentials in melts: under 80% of pairs were in order, and changes were worse than predicting none. A melt compensates each charge and these cells don't, and the errors follow the defect's charge, by about 1 eV for each unit.", "definitions": "A level is the Fermi level at which two relaxed charges are equal in energy, whatever barrier lies between them. A vertical level keeps the atoms of its first charge, and has no attraction between electron and hole. Each method's edges are its own highest filled and lowest empty levels of the same cell with nothing added. They can be tail states, and they and the film's own traps can lie on the miscoordinated atoms that a fast quench leaves. U is the level at which a charge gains an electron less that at which it loses one. It is given only at sites where every carrier is on or beside the defect, and the spin on the Ce changes in both steps with no bond between anions made or broken, so its mean needn't be the difference of the mean levels. A carrier counts as spread if under about half of it lies in a sphere of 15 atoms' volume. So small a cell can't hold a shallow, hydrogen-like state. A state with no unpaired electron is spin-restricted. Each method has its own state of each charge, which is the lowest that it found, except that one with a spread carrier has to be 0.7 eV lower to count, and one with a carrier trapped elsewhere 0.5 eV. Charges that weren't tried can be lower, as the film itself can trap further carriers. A bond is any contact within 0.45 Å of the covalent radii's sum that no third atom bridges at over 80°. Formation energies have the Fermi level at the method's own valence edge, and exchange atoms with fcc Ce and tetragonal In. They leave out what the glass itself gained, where undoing the defect shows a gain. If the Ce held all the change, its formal valence would be the charge plus 3. An atom's spin or share is that in its Voronoi cell.", "charges_tried": ["+1", "0", "−1"], "site": "3 of 6", "place_angstrom": [1.55, 6.71, 3.29], "bonds_of_the_In_that_was_there_in_r2scan": "O at 2.12, O at 2.14, O at 2.18, O at 2.21, O at 2.22, O at 2.38 Å", "the_host_cells_atoms_by_number_of_bonds_in_r2scan": {"Ga": {"4": 9, "5": 6}, "In": {"5": 5, "6": 10}, "O": {"3": 24, "4": 36}, "Zn": {"4": 10, "5": 5}}, "structure_before_relaxing_made_from_the_r2scan_host": {"lattice_angstrom": [[11.193, -0.262, -0.136], [-0.263, 10.803, -0.078], [-0.131, -0.079, 10.673]], "positions_angstrom": {"Ga1": [0.13, 7.38, 0.63], "Ga2": [2.57, 9.74, 6.59], "Ga3": [3.86, 1.04, 4.49], "Ga4": [5.54, 6.13, 0.78], "Ga5": [6.96, 1.76, 7.5], "Ga6": [9.32, 9.32, 11.38], "Ga7": [7.17, 3.53, 2.09], "Ga8": [4.3, 9.15, 3.38], "Ga9": [9.48, 0.46, 6.67], "Ga10": [1.56, 3.1, 3.45], "Ga11": [9.74, 8.74, 3.86], "Ga12": [3.21, 8.13, 0.65], "Ga13": [6.94, 7.1, 3.56], "Ga14": [5.36, 2.3, 10.32], "Ga15": [8.97, 8.47, 6.85], "In16": [2.09, 1.77, 6.79], "In17": [7.76, 2.2, 4.61], "In18": [4.68, 3.79, 7.03], "In19": [4.29, 6.9, 5.77], "In20": [10.52, 3.91, 1.05], "In21": [4.56, 4.21, 3.6], "In22": [0.8, 10.43, 9.0], "In23": [10.08, 5.67, 8.34], "In24": [3.47, 1.12, 1.37], "In25": [7.38, 5.16, 6.05], "In26": [1.71, 4.87, 6.41], "In27": [4.36, 10.01, 8.98], "In28": [6.05, 9.75, 5.97], "In29": [10.47, 2.58, 8.89], "O30": [6.67, 5.79, 10.16], "O31": [5.87, 8.57, 9.52], "O32": [6.16, 5.68, 4.44], "O33": [0.9, 1.2, 2.87], "O34": [2.98, 0.22, 8.07], "O35": [9.38, 7.53, 10.98], "O36": [10.04, 7.03, 6.79], "O37": [8.85, 4.21, 4.88], "O38": [2.71, 8.86, 9.72], "O39": [5.22, -0.16, 4.45], "O40": [5.42, 5.82, 7.2], "O41": [2.51, 4.77, 2.8], "O42": [8.6, 4.72, 1.95], "O43": [3.66, 4.84, 5.39], "O44": [9.15, 9.92, 8.02], "O45": [8.77, 7.16, 3.83], "O46": [5.62, 4.69, 1.85], "O47": [3.22, 7.77, 4.12], "O48": [0.42, 6.83, 9.6], "O49": [-0.2, 3.56, 3.12], "O50": [3.35, 2.34, 3.22], "O51": [8.77, 1.85, 7.92], "O52": [-0.13, 6.12, 1.99], "O53": [9.45, 4.27, 9.84], "O54": [0.45, 5.91, 4.91], "O55": [8.03, 5.49, 7.95], "O56": [7.86, 10.2, 0.2], "O57": [9.86, 1.55, 5.19], "O58": [4.2, 8.91, 6.79], "O59": [9.37, 9.59, 5.44], "O60": [5.9, 2.95, 8.68], "O61": [3.92, 3.08, 0.32], "O62": [7.15, 2.77, 0.35], "O63": [11.04, 4.04, 7.35], "O64": [5.83, 8.32, 4.36], "O65": [7.58, 0.6, 5.98], "O66": [0.3, 1.29, 7.91], "O67": [6.65, 3.17, 6.26], "O68": [9.58, 9.92, 2.47], "O69": [3.78, 6.37, 0.36], "O70": [10.19, 1.86, 0.18], "O71": [6.25, 0.13, 8.1], "O72": [2.97, 10.47, 2.74], "O73": [1.63, 8.0, 1.54], "O74": [8.46, 1.89, 2.61], "O75": [1.28, 3.08, 5.32], "O76": [-0.26, 9.97, 10.75], "O77": [1.03, 9.05, 7.35], "O78": [1.89, 1.07, 10.51], "O79": [2.33, 6.77, 6.89], "O80": [4.07, 2.02, 6.03], "O81": [2.71, 3.54, 7.93], "O82": [0.37, 8.59, 4.12], "O83": [4.63, 8.82, 1.57], "O84": [7.16, 8.22, 7.02], "O85": [6.14, 2.79, 3.45], "O86": [6.78, 7.31, 1.72], "O87": [5.08, 0.62, 0.07], "O88": [1.14, 3.99, 0.0], "O89": [2.34, 0.1, 5.33], "Zn90": [9.83, 5.36, 3.58], "Zn91": [2.28, 2.82, 9.67], "Zn92": [7.39, 9.79, 8.87], "Zn93": [10.49, 3.36, 5.53], "Zn94": [0.44, 1.03, 1.0], "Zn95": [2.74, 4.76, 0.84], "Zn96": [8.29, 6.26, 0.84], "Zn97": [6.44, 6.92, 8.48], "Zn98": [6.34, 9.05, 0.74], "Zn99": [7.48, 4.16, 9.4], "Zn100": [1.2, 10.24, 3.52], "Zn101": [8.39, 1.27, 0.77], "Zn102": [10.22, 1.29, 3.25], "Zn103": [0.48, 7.66, 5.94], "Zn104": [1.86, 7.53, 8.55], "Ce105": [1.55, 6.71, 3.29]}}, "gap_in_hse06_ev": 2.7, "gap_in_r2scan_ev": 1.5, "levels": [{"charges": "+1/0", "above_valence_edge_in_hse06_ev": 2.34, "below_conduction_edge_in_hse06_ev": 0.36, "above_valence_edge_in_r2scan_ev": 1.8}, {"charges": "0/−1", "above_valence_edge_in_hse06_ev": null, "below_conduction_edge_in_hse06_ev": null, "notes_on_hse06": ["Here there is no value, as a carrier is spread over the cell at charge −1."]}], "vertical_levels": [{"from_charge": "+1", "to_charge": "0", "above_valence_edge_in_hse06_ev": 3.4, "below_conduction_edge_in_hse06_ev": -0.7, "notes_on_hse06": ["Here it lies within the conduction band."]}, {"from_charge": "0", "to_charge": "+1", "above_valence_edge_in_hse06_ev": 1.16, "below_conduction_edge_in_hse06_ev": 1.54}], "states_in_hse06": [{"charge": "+1", "unpaired_electrons": 0, "lowest_of_the_charges_tried_at_fermi_levels": "below 2.34 eV", "formation_energy_in_r2scan_ev": -6.22, "correction_included_in_hse06_ev": 0.27, "bonds_of_the_added_Ce": "O at 2.10, O at 2.23, O at 2.25, O at 2.25, O at 2.29, O at 2.41 Å", "unpaired_electrons_tried_in_either_method": [0], "starts": {"HSE06": 1, "r²SCAN": 8}, "largest_force_ev_per_angstrom": 0.03, "relaxed_positions_of_atoms_that_moved_over_0.15_angstrom": {"Ga9": [9.36, 0.4, 6.6], "O32": [6.1, 5.86, 4.53], "O47": [3.39, 7.77, 4.07], "O64": [6.08, 8.59, 4.12], "O66": [0.43, 1.34, 8.06], "O84": [7.11, 8.12, 6.9]}}, {"charge": "0", "unpaired_electrons": 1, "carriers": "on or beside the defect", "lowest_of_the_charges_tried_at_fermi_levels": "above 2.34 eV", "formation_energy_in_r2scan_ev": -4.42, "bonds_of_the_added_Ce": "O at 2.28, O at 2.34, O at 2.35, O at 2.39, O at 2.39, O at 2.49 Å", "atoms_with_most_spin": [{"atom": "Ce105", "spin": 0.99}], "unpaired_electrons_tried_in_either_method": [1], "starts": {"HSE06": 1, "r²SCAN": 9}, "largest_force_ev_per_angstrom": 0.044, "relaxed_positions_of_atoms_that_moved_over_0.15_angstrom": {"Ga8": [4.48, 9.25, 3.35], "O32": [6.11, 5.96, 4.57], "O41": [2.52, 4.58, 2.74], "O47": [3.54, 7.85, 4.16], "O54": [0.35, 5.84, 4.99], "O64": [6.25, 8.76, 4.01], "O66": [0.4, 1.33, 8.03], "O73": [1.57, 8.11, 1.43], "O84": [7.11, 8.11, 6.86]}}, {"charge": "−1", "unpaired_electrons": 2, "carriers": "some spread over the cell", "bonds_of_the_added_Ce": "O at 2.29, O at 2.34, O at 2.35, O at 2.39, O at 2.39, O at 2.48 Å", "atoms_with_most_spin": [{"atom": "Ce105", "spin": 1.0}], "unpaired_electrons_tried_in_either_method": [2], "starts": {"HSE06": 2, "r²SCAN": 10}, "largest_force_ev_per_angstrom": 0.042, "relaxed_positions_of_atoms_that_moved_over_0.15_angstrom": {"Ga8": [4.49, 9.26, 3.35], "O32": [6.1, 5.96, 4.56], "O41": [2.52, 4.59, 2.74], "O47": [3.53, 7.86, 4.16], "O54": [0.34, 5.83, 4.99], "O64": [6.25, 8.76, 4.01], "O73": [1.58, 8.12, 1.44], "O84": [7.11, 8.12, 6.86]}}]}